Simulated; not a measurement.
{"material": "Ta₂Ni on ZnS(110)", "family": "metallic compounds on III–V and II–VI semiconductors", "design": {"semiconductor": "ZnS", "face": "(110)", "contact": "Ta2Ni"}, "name": "Ta₂Ni on ZnS(110)", "semiconductor": "ZnS", "semiconductor_face": "(110)", "contact": "Ta2Ni", "contact_structure": "relaxed from COD 1524530", "contact_space_group": "I4/mcm", "spin": "none, so any magnetic order is left out", "terminating_element": null, "segregated_element": null, "method": "Periodic cells of alternating semiconductor and contact, each with two interfaces and its own orientation of the contact, which takes the strain. The learned potential PET-MAD chose each cell's endings and arrangement. Our DFT code then relaxed all but the semiconductor's middle in r²SCAN (PAW, 480 eV). A barrier joins r²SCAN's Fermi level to the bulk's HSE06 band edges through the electrostatic potential in that middle, with spin–orbit coupling in the valence edge. It and the interface energy are means of the cell's two interfaces. The interface energy is against the bulk semiconductor and the strained contact, whose strain energy is the learned potential's, at the chemical potentials given, which are in the middle of any range that is left free, and against the pure element for any added atoms. That with no reservoir has each cell at the potentials that favour it least, of those that the two crystals allow. A relaxation has settled once its forces are under 0.12 eV/Å and the next step promises under 0.03 eV, or once they are under 0.35 eV/Å and two steps have gained under 0.03 eV.", "check_against_measurements": {"summary": "This method failed its comparison with measurements on such contacts. Against 47 published barriers of cleanly laid contacts on III–V crystals, nearly all pure metals and two on an antimony-covered face, it was 0.30 eV off (root mean square), and 0.19 eV too low on average. The difference between two contacts on one crystal was 0.22 eV off, which is worse than the 0.17 eV of predicting none, though the difference between two semiconductors under one metal did beat that. These compounds, the ordered alloys and interface energies are unchecked. So these values are this method's, and aren't known to be a real contact's.", "properties": {}}, "notes": ["with one cell, the barrier is that of the arrangement found, and another search could give a different one", "every interface is clean and at 0 K; the search lets the outer 3 to 4 Å of each crystal mix, which for a reactive metal can take up most or all of the contact, as that may be only 11 Å thick", "the search is short and can miss the lowest arrangement, and the barriers have no image lowering or band bending", "the k-mesh is shifted to leave out the zone's centre, so states at a band's very edge aren't sampled; a negative barrier means that the Fermi level lies in the band, and its size is rough", "VASP supplied the band edges' small steps from the k-mesh to the true extrema, and the spin–orbit shift", "the comparison with measurements above has no II–VI crystal; in a separate one, electron barriers on ZnS, ZnTe and CdTe were nearly 0.4 eV too low"], "caution": "Some of these results are doubtful; see the notes after them.", "electron_barrier_eV": 0.74, "hole_barrier_eV": 2.62, "hse06_band_gap_eV": 3.36, "interface_energy_J_per_m2": 0.59, "interface_energy_with_no_reservoir_J_per_m2": 1.49, "values_are": "means over the cells", "cells_without_a_result": 0, "barrier_standard_error_eV": 0.14, "barrier_standard_error_is": "from the 0.14 eV by which such a contact's cells usually scatter", "chemical_potentials_against_the_elements_eV": {"Zn": -0.98, "S": -0.98, "Ta": -0.19, "Ni": -0.38}, "cells": [{"contact_face": "(100)", "contact_strains_percent": [6.6, -3.7], "area_angstrom2": 61.6, "formula": "Ni16S40Ta32Zn33", "electron_barrier_eV": 0.74, "hole_barrier_eV": 2.62, "interface_energy_J_per_m2": 0.59, "k_mesh": [4, 4, 1], "largest_force_eV_per_angstrom": 0.076, "relaxation_settled": true, "thickest_mixed_layer_angstrom": 0.0, "contact_atoms": 48, "contact_atoms_over_3.6_angstrom_from_the_semiconductors": 26, "structure_from_the_learned_potential": {"lattice_angstrom": [[3.81, 5.388, 0.0], [-7.62, 5.388, 0.0], [-1.832, 2.589, 35.209]], "species": ["Ta", "Ta", "Ta", "Ta", "Ta", "Ta", "Ta", "Ta", "Ni", "Ni", "Ni", "Ni", "Ta", "Ta", "Ta", "Ta", "S", "S", "S", "S", "S", "S", "Zn", "Zn", "Zn", "Zn", "Zn", "Zn", "S", "S", "S", "S", "S", "S", "Zn", "Zn", "Zn", "S", "S", "S", "Zn", "Zn", "Zn", "S", "S", "S", "Zn", "Zn", "Zn", "S", "S", "S", "Zn", "Zn", "Zn", "S", "S", "S", "Zn", "Zn", "Zn", "S", "S", "S", "Zn", "Zn", "Zn", "S", "S", "S", "Zn", "Zn", "Zn", "S", "S", "S", "Zn", "Zn", "Zn", "Zn", "Zn", "Zn", "S", "S", "S", "S", "S", "S", "S", "Ta", "Ta", "Ta", "Ta", "Ni", "Ni", "Ni", "Ni", "Ta", "Ta", "Ta", "Ta", "Ta", "Ta", "Ta", "Ta", "Ni", "Ni", "Ni", "Ni", "Ta", "Ta", "Ta", "Ta", "Ta", "Ta", "Ta", "Ta", "Ni", "Ni", "Ni", "Ni"], "cartesian_positions_angstrom": [[-1.626, 3.908, -15.04], [1.511, 4.346, -15.04], [-2.3, 7.017, -15.011], [-5.42, 6.646, -15.007], [-0.438, 1.515, -13.948], [0.325, 6.71, -13.915], [-3.525, 9.36, -13.867], [-4.204, 4.275, -13.857], [-0.075, 4.16, -13.04], [-3.871, 6.84, -12.957], [-1.96, 5.462, -12.956], [1.767, 2.747, -12.938], [-5.975, 5.783, -12.098], [2.016, 5.255, -12.088], [-1.737, 7.789, -12.054], [-2.037, 2.901, -12.029], [-4.006, 4.163, -11.24], [-3.65, 9.31, -11.221], [0.217, 3.74, -10.956], [1.876, 6.792, -9.791], [-1.874, 6.822, -9.626], [-5.692, 6.731, -9.587], [-0.047, 5.456, -9.423], [-3.798, 10.91, -9.341], [-3.756, 5.536, -9.319], [-5.742, 8.09, -7.655], [-1.899, 8.116, -7.673], [-1.881, 2.715, -7.647], [-3.837, 9.432, -7.608], [-3.779, 4.033, -7.59], [-0.0, 4.064, -7.571], [-1.907, 6.768, -5.757], [-5.712, 6.741, -5.749], [-1.901, 1.353, -5.764], [-3.798, 5.403, -5.684], [-7.615, 5.394, -5.686], [-0.01, 5.411, -5.673], [-3.81, 4.041, -3.81], [-3.81, 9.429, -3.81], [0.0, 4.041, -3.81], [-1.905, 8.082, -3.81], [-5.715, 8.082, -3.81], [-1.905, 2.694, -3.81], [-1.905, 6.735, -1.905], [-5.715, 6.735, -1.905], [-1.905, 1.347, -1.905], [-3.81, 5.388, -1.905], [-3.81, 10.776, -1.905], [0.0, 5.388, -1.905], [-3.81, 4.041, 0.0], [-3.81, 9.429, 0.0], [0.0, 4.041, 0.0], [-1.905, 8.082, 0.0], [-5.715, 8.082, 0.0], [-1.905, 2.694, 0.0], [-1.905, 6.735, 1.905], [-5.715, 6.735, 1.905], [-1.905, 1.347, 1.905], [-3.81, 5.388, 1.905], [-7.62, 5.388, 1.905], [0.0, 5.388, 1.905], [-3.81, 4.041, 3.81], [-3.81, 9.429, 3.81], [0.0, 4.041, 3.81], [-1.905, 8.082, 3.81], [-5.715, 8.082, 3.81], [-1.905, 2.694, 3.81], [-1.904, 6.735, 5.745], [-5.714, 6.74, 5.737], [-1.906, 1.365, 5.751], [-3.812, 5.381, 5.71], [-7.619, 5.4, 5.685], [0.003, 5.407, 5.675], [-3.782, 9.369, 7.554], [-0.048, 4.07, 7.59], [-3.798, 4.051, 7.678], [-5.761, 8.136, 7.602], [-1.87, 8.073, 7.639], [-1.898, 2.677, 7.689], [-3.862, 5.681, 9.28], [-3.733, 10.808, 9.309], [0.031, 5.525, 9.342], [-5.805, 6.883, 9.547], [1.999, 6.66, 9.562], [-1.899, 6.847, 9.71], [-4.051, 9.455, 11.3], [0.239, 3.96, 11.322], [-4.068, 5.634, 11.757], [0.216, 7.639, 11.853], [-5.578, 7.68, 12.13], [1.794, 5.752, 12.193], [-2.157, 8.191, 12.232], [-1.594, 5.272, 12.321], [-1.843, 2.752, 13.133], [-5.743, 5.296, 13.12], [0.025, 1.343, 13.183], [-3.797, 4.011, 13.196], [-4.162, 9.544, 13.992], [0.398, 3.904, 14.022], [-3.425, 6.606, 14.146], [-0.33, 6.859, 14.224], [-6.037, 6.926, 15.216], [2.275, 6.505, 15.231], [-2.204, 4.23, 15.242], [-1.582, 9.217, 15.246], [0.028, 5.343, 16.195], [-3.801, 8.086, 16.168], [1.928, 4.022, 16.144], [-1.895, 6.717, 16.208], [-0.315, 2.847, 17.141], [-4.15, 5.558, 17.138], [0.378, 7.885, 17.143], [-3.448, 10.59, 17.143], [-1.532, 5.184, 18.255], [-5.348, 7.897, 18.274], [1.583, 5.539, 18.28], [-2.25, 8.247, 18.259], [-3.798, 4.018, 19.198], [0.022, 1.331, 19.253], [-1.878, 2.661, 19.216], [-5.703, 5.378, 19.224]]}, "structure_relaxed_in_r2scan": {"lattice_angstrom": [[3.81, 5.388, 0.0], [-7.62, 5.388, 0.0], [-1.78, 2.575, 35.258]], "species": ["Ta", "Ta", "Ta", "Ta", "Ta", "Ta", "Ta", "Ta", "Ni", "Ni", "Ni", "Ni", "Ta", "Ta", "Ta", "Ta", "S", "S", "S", "S", "S", "S", "Zn", "Zn", "Zn", "Zn", "Zn", "Zn", "S", "S", "S", "S", "S", "S", "Zn", "Zn", "Zn", "S", "S", "S", "Zn", "Zn", "Zn", "S", "S", "S", "Zn", "Zn", "Zn", "S", "S", "S", "Zn", "Zn", "Zn", "S", "S", "S", "Zn", "Zn", "Zn", "S", "S", "S", "Zn", "Zn", "Zn", "S", "S", "S", "Zn", "Zn", "Zn", "S", "S", "S", "Zn", "Zn", "Zn", "Zn", "Zn", "Zn", "S", "S", "S", "S", "S", "S", "S", "Ta", "Ta", "Ta", "Ta", "Ni", "Ni", "Ni", "Ni", "Ta", "Ta", "Ta", "Ta", "Ta", "Ta", "Ta", "Ta", "Ni", "Ni", "Ni", "Ni", "Ta", "Ta", "Ta", "Ta", "Ta", "Ta", "Ta", "Ta", "Ni", "Ni", "Ni", "Ni"], "cartesian_positions_angstrom": [[-1.671, 3.905, -15.083], [1.49, 4.384, -15.082], [-2.323, 7.041, -15.006], [-5.454, 6.658, -15.001], [-0.478, 1.52, -13.962], [0.304, 6.73, -13.92], [-3.558, 9.384, -13.872], [-4.231, 4.292, -13.861], [-0.102, 4.204, -13.095], [-3.9, 6.88, -12.932], [-2.002, 5.483, -12.958], [1.714, 2.776, -12.934], [-6.059, 5.778, -12.152], [2.007, 5.298, -12.088], [-1.674, 7.824, -12.094], [-2.02, 2.91, -12.04], [-3.976, 4.177, -11.216], [-3.667, 9.304, -11.204], [0.3, 3.72, -11.004], [1.903, 6.808, -9.726], [-1.834, 6.8, -9.637], [-5.669, 6.739, -9.56], [0.001, 5.432, -9.458], [-3.765, 10.894, -9.37], [-3.742, 5.538, -9.315], [-5.727, 8.089, -7.658], [-1.874, 8.101, -7.695], [-1.865, 2.692, -7.652], [-3.81, 9.422, -7.599], [-3.762, 4.026, -7.576], [0.012, 4.057, -7.569], [-1.899, 6.765, -5.743], [-5.704, 6.741, -5.727], [-1.891, 1.346, -5.738], [-3.792, 5.404, -5.694], [-7.602, 5.389, -5.703], [-0.005, 5.41, -5.688], [-3.81, 4.041, -3.81], [-3.81, 9.429, -3.81], [0.0, 4.041, -3.81], [-1.905, 8.082, -3.81], [-5.715, 8.082, -3.81], [-1.905, 2.694, -3.81], [-1.905, 6.735, -1.905], [-5.715, 6.735, -1.905], [-1.905, 1.347, -1.905], [-3.81, 5.388, -1.905], [-3.81, 10.776, -1.905], [0.0, 5.388, -1.905], [-3.81, 4.041, 0.0], [-3.81, 9.429, 0.0], [0.0, 4.041, 0.0], [-1.905, 8.082, 0.0], [-5.715, 8.082, 0.0], [-1.905, 2.694, 0.0], [-1.905, 6.735, 1.905], [-5.715, 6.735, 1.905], [-1.905, 1.347, 1.905], [-3.81, 5.388, 1.905], [-7.62, 5.388, 1.905], [0.0, 5.388, 1.905], [-3.81, 4.041, 3.81], [-3.81, 9.429, 3.81], [0.0, 4.041, 3.81], [-1.905, 8.082, 3.81], [-5.715, 8.082, 3.81], [-1.905, 2.694, 3.81], [-1.904, 6.741, 5.726], [-5.713, 6.742, 5.72], [-1.905, 1.364, 5.728], [-3.811, 5.385, 5.719], [-7.617, 5.404, 5.692], [0.001, 5.413, 5.68], [-3.78, 9.373, 7.54], [-0.046, 4.067, 7.567], [-3.801, 4.06, 7.666], [-5.758, 8.142, 7.603], [-1.865, 8.068, 7.65], [-1.906, 2.686, 7.678], [-3.871, 5.665, 9.315], [-3.76, 10.82, 9.311], [0.041, 5.482, 9.376], [-5.813, 6.876, 9.522], [1.974, 6.678, 9.521], [-1.897, 6.82, 9.659], [-4.09, 9.45, 11.272], [0.21, 3.936, 11.309], [-4.086, 5.643, 11.762], [0.186, 7.579, 11.896], [-5.569, 7.656, 12.138], [1.758, 5.734, 12.226], [-2.172, 8.244, 12.248], [-1.598, 5.303, 12.348], [-1.808, 2.762, 13.162], [-5.754, 5.289, 13.163], [0.024, 1.328, 13.21], [-3.791, 4.004, 13.222], [-4.162, 9.556, 14.016], [0.413, 3.909, 14.038], [-3.398, 6.595, 14.127], [-0.324, 6.86, 14.258], [-6.02, 6.953, 15.247], [2.292, 6.487, 15.27], [-2.18, 4.24, 15.284], [-1.59, 9.196, 15.287], [0.046, 5.342, 16.237], [-3.792, 8.084, 16.198], [1.938, 4.021, 16.195], [-1.888, 6.713, 16.249], [-0.272, 2.864, 17.159], [-4.137, 5.593, 17.142], [0.384, 7.86, 17.151], [-3.464, 10.572, 17.14], [-1.516, 5.176, 18.306], [-5.35, 7.871, 18.355], [1.617, 5.563, 18.352], [-2.24, 8.27, 18.298], [-3.783, 4.026, 19.211], [0.039, 1.333, 19.288], [-1.86, 2.673, 19.24], [-5.694, 5.372, 19.249]]}}], "notes_on_the_results": {"notes": ["in cell 1 the two interfaces together are rich in the semiconductor's anions, as the search could choose among a face's endings and add atoms; a real contact with fewer to draw on could have another barrier", "the search could add or remove atoms at the chemical potentials given, as if from a reservoir, and the interface energy includes what that gained; had the two crystals been their only source, with pure elements left over, the same cells would give 1.49 J/m², or less if those elements reacted in turn", "the calculated gap is 0.2 to 0.4 eV narrower than the measured one"]}, "run_times": ["structure search with the learned potential PET-MAD (121 atoms): 789 s on 16 vCPUs (AMD EPYC).", "r²SCAN relaxation in our DFT code (121 atoms): 360 s on 16 vCPUs (Intel Xeon).", "r²SCAN single point in our DFT code (121 atoms): 1,302 s on 16 vCPUs (Intel Xeon)."]}